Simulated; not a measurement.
{"formula": "CaAgSn", "space_group": "Imm2", "property": "relaxed structure and formation energy", "method": {"name": "r²SCAN", "program": "dft", "known_error": "On alloys and other crystals with few anions or none in our tests, it missed measured formation enthalpies by 0.05 eV per atom and volumes by 1.5% on average. Its competing phases and elements may have used any of our builds. Put on one zero, their energies agreed within 0.13 meV per atom in nine of ten, but about one magnetic run in fifty ended in another state."}, "notes": ["The values with spin–orbit coupling rest on a further run, with no atom moved. All the others leave it out.", "The hull is built from a list of measured and predicted phases of these elements, in the same method. Most of those were relaxed by a learned potential and then loosely by DFT, which in a few left the potential's cell as it was.", "In our tests the cohesive energies of 22 transition metals missed by 0.4 eV per atom on average, and a compound carries its elements' errors in proportion.", "The states at the Fermi level are averaged over about 0.1 eV.", "A label such as Ca1 counts that element's sites, in the structure's order.", "The formation energy is relative to fcc Ca, fcc Ag and grey Sn.", "r²SCAN puts grey tin, the reference for Sn, about 0.1 eV per atom too far below white tin, the metal (against the real difference in Mehl et al., arXiv:2010.07168). So a metal's formation energy can be about 0.1 eV too high for each Sn atom, as our fit to measured intermetallics also finds, with a wide scatter. That changes its energy above the hull only where elemental Sn is a competing phase."], "caution": "Some of these results are doubtful; see the notes after them.", "values": {"formation_energy_eV_per_atom": -0.566, "energy_above_hull_meV_per_atom": 0, "cohesive_energy_eV_per_atom": 3.3, "band_gap_eV": 0.0, "states_at_fermi_level_per_eV_per_atom": 0.25, "unenhanced_sommerfeld_coefficient_mJ_per_K2_per_mol_of_atoms": 0.59, "density_g_per_cm3": 5.99, "volume_Å3_per_atom": 24.62, "magnetic_order": "none", "formation_energy_with_spin_orbit_eV_per_atom": -0.567, "band_gap_with_spin_orbit_eV": 0.0, "states_at_fermi_level_with_spin_orbit_per_eV_per_atom": 0.25, "dimensions_of_bonding": 3, "is_polar": true, "nearest_neighbours_Å": {"Ag–Sn": 2.78, "Ca–Sn": 3.14, "Ca–Ag": 3.18}, "neighbours": {"Ca1": "6 Sn (2 at 3.14 and 4 at 3.21 Å), 6 Ag (2 at 3.39 and 4 at 3.57 Å) and 2 Ca at 3.69 Å", "Ca2": "6 Sn (4 at 3.20 and 2 at 3.31 Å), 6 Ag (4 at 3.35 and 2 at 3.49 Å) and 2 Ca at 3.69 Å", "Ca3 and Ca4": "6 Ag at 3.18 to 3.40 Å, 6 Sn at 3.30 to 3.53 Å and 2 Ca at 3.69 to 3.76 Å", "Ag1": "3 Sn (1 at 2.78 and 2 at 2.80 Å), 6 Ca at 3.23 to 3.39 Å and 1 Ag at 3.55 Å", "Ag2": "3 Sn at 2.78 Å and 6 Ca at 3.31 to 3.40 Å", "Ag3": "4 Sn (2 at 2.82, 1 at 2.86 and 1 at 3.05 Å) and 6 Ca at 3.18 to 3.57 Å", "Sn1 and Sn3": "3 Ag at 2.78 to 2.86 Å, 6 Ca at 3.14 to 3.53 Å and 1 Sn at 3.07 to 3.38 Å", "Sn2": "4 Ag (3 at 2.78 and 1 at 3.05 Å) and 6 Ca at 3.30 to 3.40 Å"}, "lowest_mixture_of_other_formulas": [{"formula": "Ca2AgSn2", "space_group": "C2/m", "share_of_atoms": 0.833, "formation_energy_eV_per_atom": -0.63, "structure_is_from": "Alexandria"}, {"formula": "Ag", "share_of_atoms": 0.167}], "energy_above_that_mixture_meV_per_atom": -41}, "structure": {"cell": {"a": 4.805, "b": 22.199, "c": 8.311}, "sites": [["Ca", "2a", 0, 0, 0], ["Ca", "2b", 0, 0.5, 0.0282], ["Ca", "4d", 0, 0.1656, 0.0328], ["Ca", "4d", 0, 0.3343, 0.9948], ["Ag", "4d", 0, 0.08, 0.3469], ["Ag", "4d", 0, 0.2432, 0.6796], ["Ag", "4d", 0, 0.3966, 0.3442], ["Sn", "4d", 0, 0.0761, 0.6815], ["Sn", "4d", 0, 0.2593, 0.3476], ["Sn", "4d", 0, 0.4307, 0.6759]], "relaxed_in": "r²SCAN", "before_relaxation": {"source": "a calculated one from the Alexandria database", "space_group": "Imm2", "cell": {"a": 4.843, "b": 22.175, "c": 8.37}, "sites": [["Ca", "2a", 0, 0, 0], ["Ca", "2b", 0, 0.5, 0.0324], ["Ca", "4d", 0, 0.166, 0.0368], ["Ca", "4d", 0, 0.3343, 0.9948], ["Ag", "4d", 0, 0.0796, 0.3485], ["Ag", "4d", 0, 0.2406, 0.6823], ["Ag", "4d", 0, 0.3966, 0.3466], ["Sn", "4d", 0, 0.0784, 0.6829], ["Sn", "4d", 0, 0.2592, 0.351], ["Sn", "4d", 0, 0.4304, 0.6772]]}}, "notes_on_the_results": {"notes": ["DFT reaches this structure both by itself and after a learned potential has taken the relaxation's first steps. No distortion of lower symmetry was looked for, except any that an order of spins or orbitals brings, so the crystal may be unstable against one.", "Another structure of this formula, one built by analogy with a form of CaAgPb, in space group P-6m2, lies 2 meV per atom above the crystal, which counts as a tie, and has nearly the same volume.", "The relaxed crystal is itself among the listed phases, one built by analogy with a form of CaCuSn.", "No lower state came from starting with parallel spins.", "Its electrons could fill whole bands, but these overlap the next by at least 1.74 eV."]}, "run_times": {"relaxation_and_ground_state": ["The learned potential PET-MAD, first guess at the structure, which DFT may not use (18 atoms): 14 s on 4 vCPUs (AMD EPYC).", "r²SCAN single point, 3 runs (18 atoms): from 49 s (96 k-points, light settings) to 70 s (25 k-points, spin-polarised) on 4 vCPUs (Intel Xeon), summing to 3.0 min.", "r²SCAN single point, 3 runs (18 atoms): from 21 s to 37 s (both of those: 96 k-points, spin-polarised, light settings) on 16 vCPUs (Intel Xeon), summing to 91 s.", "r²SCAN relaxation, 2 runs (18 atoms): 21 s (36 k-points, 5 steps) and 38 s (96 k-points, 8 steps) on 16 vCPUs (Intel Xeon).", "r²SCAN single point with band energies (18 atoms, 135 k-points, bands at 93 k-points): 55 s on 16 vCPUs (Intel Xeon).", "r²SCAN single point with density of states (18 atoms, 48 k-points, 384-point k-mesh for the density of states): 14 s on 16 vCPUs (AMD EPYC).", "r²SCAN+SOC single point with density of states (18 atoms, 48 k-points, 384-point k-mesh for the density of states): 53 s on 16 vCPUs (AMD EPYC).", "Together these used 85 vCPU-minutes."]}}